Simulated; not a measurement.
{"formula": "BaUSi2O8", "space_group": "Cmcm", "property": "Seebeck coefficient against doping and temperature", "of": {"carriers": "electrons"}, "method": {"name": "Boltzmann equation at a constant relaxation time, on HSE06's bands with spin–orbit coupling, as our own script fitted them to its levels and r²SCAN's", "program": "The DFT code and BoltzTraP2 26.3.1", "known_error": "In our only tests with gaps over 1 eV in r²SCAN, on three oxides and TiCoSb, whose gaps reach 2.2 eV, it fell short of all 14 measured coefficients, typically by a third. Our checks add no k-points between the lines that a note describes, so a value can occasionally be off by several times what they show, above all where many bands cross near an edge, as in a supercell."}, "notes": ["Each mass is that of one parabolic band with as many electrons and the same conductivity or Seebeck coefficient.", "While one sign of carrier conducts, the coefficient depends on how the relaxation time changes with energy, and not on its length. The second set of values has scattering in proportion to the density of states, which in doped crystals missed measurements by more, nearly always falling short, and sometimes had the wrong sign.", "Doping only moves the Fermi level in the static crystal's bands, which is crude at 10²¹ per cm³. Phonon drag and polarons are left out, and whether the crystal can be so doped or so heated isn't calculated.", "The remaining notes are on the crystal's structure and ground state.", "Where empty 5f levels set the gap, that in r²SCAN can be far narrower than a hybrid functional's, and we haven't tested it against measurement.", "With spin–orbit coupling a gap in r²SCAN is usually too narrow, so it needn't be nearer the real one than the gap without."], "caution": "Some of these results are doubtful; see the notes after them.", "structure": {"cell": {"a": 5.693, "b": 16.42, "c": 7.656}, "sites": [["Ba", "4c", 0, 0.2901, 0.25], ["U", "4c", 0, 0.6216, 0.25], ["Si", "8f", 0, 0.0957, 0.5409], ["O", "4a", 0, 0, 0], ["O", "4c", 0, 0.5115, 0.25], ["O", "4c", 0, 0.733, 0.25], ["O", "4c", 0, 0.8935, 0.25], ["O", "16h", 0.2307, 0.1405, 0.0365]], "relaxed_in": "r²SCAN", "starting_structure": "a calculated one from the Materials Project"}, "values": {"net_doping_per_cm3": [1e+18, 1e+19, 1e+20, 1e+21], "seebeck_coefficient_microvolt_per_K": {"300 K": [-798, -600, -400, -196], "600 K": [-868, -670, -472, -276], "900 K": [-916, -718, -520, -324]}, "seebeck_coefficient_with_scattering_by_density_of_states_microvolt_per_K": {"300 K": [-796, -597, -398, -195], "600 K": [-928, -730, -532, -341], "900 K": [-966, -767, -569, -371]}, "seebeck_coefficient_by_axis_microvolt_per_K": {"a": {"300 K": [-833, -635, -436, -232], "600 K": [-974, -776, -578, -384], "900 K": [-986, -788, -589, -389]}, "b": {"300 K": [null, null, null, null], "600 K": [null, null, null, null], "900 K": [null, null, null, null]}, "c": {"300 K": [-790, -591, -392, -187], "600 K": [-804, -606, -406, -202], "900 K": [-818, -620, -421, -219]}}, "conductivity_over_relaxation_time_1e18_per_ohm_m_s": {"300 K": [8e-05, 0.0008, 0.0079, 0.072], "600 K": [4.7e-05, 0.00047, 0.0047, 0.045], "900 K": [4.6e-05, 0.00046, 0.0046, 0.045]}, "conductivity_over_relaxation_time_by_axis_1e18_per_ohm_m_s": {"a": {"300 K": [5.1e-05, 0.00051, 0.0051, 0.049], "600 K": [5.4e-05, 0.00054, 0.0054, 0.055], "900 K": [8.1e-05, 0.00081, 0.0081, 0.084]}, "b": {"300 K": [null, null, null, null], "600 K": [null, null, null, null], "900 K": [null, null, null, null]}, "c": {"300 K": [0.00017, 0.0017, 0.017, 0.15], "600 K": [8.1e-05, 0.0008, 0.008, 0.073], "900 K": [5.2e-05, 0.00052, 0.0052, 0.048]}}, "fermi_level_above_the_conduction_band_bottom_eV": {"300 K": [-0.22, -0.16, -0.1, -0.04], "600 K": [-0.46, -0.34, -0.22, -0.1], "900 K": [-0.71, -0.53, -0.35, -0.17]}, "conductivity_mass_in_electron_masses": {"300 K": [350, 350, 360, 390], "600 K": [600, 600, 600, 630], "900 K": [610, 610, 620, 620]}, "seebeck_mass_in_electron_masses": {"300 K": [11, 11, 10, 9.3], "600 K": [9.1, 9.1, 9.1, 9.0], "900 K": [8.8, 8.8, 8.8, 8.8]}, "highest_power_factor_over_relaxation_time_1e10_W_per_m_K2_s": {"300 K": 0.28, "600 K": 0.34, "900 K": 0.47}, "doping_at_that_power_factor_per_cm3": {"300 K": 9e+20, "600 K": 1e+21, "900 K": 1e+21}, "seebeck_coefficient_at_that_power_factor_microvolt_per_K": {"300 K": -203, "600 K": -276, "900 K": -324}, "gap_of_these_bands_eV": 4.37}, "ground_state": {"method": "r²SCAN", "program": "dft", "energy_above_hull_meV_per_atom": 6, "magnetic_order": "none"}, "notes_on_the_results": {"notes": ["Those differ slightly, which adds to the error of any difference between the runs, and can by itself fail a check.", "The electrons are so heavy that they may hop rather than move in bands, which the calculation assumes.", "The bands are r²SCAN's, corrected by a fit to HSE06's own levels at 37 k-points. Near the edges the fit misses a point that is left out of it by about 9 meV, on average.", "The bands have a gap of 4.37 eV. HSE06 places f bands only roughly, so these results would be unreliable if the narrow f bands of U lay near a band edge, which this calculation doesn't tell.", "Within 0.3 eV of their bottom, the conduction bands have minima at Γ (one valley), at the zone-boundary point k = (0.5, 0.5, 0) (one valley, 0.02 eV higher) and at the zone-boundary point k = (0.5, 0.5, 0) (one valley, shared by 2 bands, 0.18 eV higher). Here k is in the reciprocal axes of the conventional cell. Valleys with a barrier of under 15 meV between them count as one. Where two bands cross, the interpolation can make the crossing look like a valley.", "The electrons are so heavy that their band is probably the f band of U, so these values are unreliable.", "The sums count the calculated bands' states within 1.2 eV of the band edges, with BoltzTraP2's limit on the Fermi function's argument (fd._FD_XMAX) set to 60. For the second set, our script finds the mean squared velocity at each energy in bins of 0.005 meV, on up to eight randomly shifted k-meshes.", "BoltzTraP2 interpolated the bands from 123 k-points that symmetry leaves distinct, and misses further points near the edges by about 1 meV. The crystal's lattice planes lie up to 8.2 Å apart, so each k-point near a band edge was put on a line of 16 across the zone, at right angles to those planes. As a check, the sums were repeated with lines of half as many, and with a Fourier series that is smoother from one line to the next, each time with other random shifts. That changes the given tables of Seebeck coefficients and conductivities by 1% or less, with a coefficient's size taken as at least 86 μV/K and at most 500. Any that it changes by over 5%, or doesn't give, is null, as is an axis's coefficient wherever its conductivity is. So is any mass or power factor that rests on one, or itself changes by over 10%, or whose best doping isn't settled.", "The values without an axis are for grains of all orientations side by side. It can conduct under 5% as well along b as it does at best, so the coefficient there is of little use.", "The highest power factor is sought among the dopings of 10¹⁷ to 10²¹ per cm³ that give the coefficient the carriers' own sign, and leave the Fermi level within 0.5 eV of the gap. At 600 and 900 K it is still rising at one of those limits."]}, "run_times": {"this_property": ["r²SCAN+SOC single point with band energies, 4 runs (24 atoms, 24 k-points): from 19 s (bands at 6 k-points) to 66 s (bands at 49 k-points) on 16 vCPUs (AMD EPYC), summing to 2.2 min.", "Gaussian-process model of a hybrid's correction to the bands, 4 runs: 1 to 2 s each on 4 vCPUs (AMD EPYC), summing to 7 s.", "HSE06+SOC single point with band energies, 4 runs (24 atoms, 15 k-points, light settings): from 2.5 min (bands at 1 k-point) to 19 min (bands at 12 k-points) on 32 vCPUs (AMD EPYC), summing to 47 min.", "r²SCAN+SOC single point with band energies (24 atoms, 24 k-points, bands at 92 k-points): 8.4 min on 16 vCPUs (Intel Xeon).", "BoltzTraP2, band interpolation and Boltzmann transport, 3 runs (24 atoms, 20 bands): from 17 s to 21 s (both of those: 123 irreducible k-points) on 4 vCPUs (AMD EPYC), summing to 58 s.", "BoltzTraP2, band interpolation and search for valleys (24 atoms, 20 bands, 37 irreducible k-points): 2 s on 4 vCPUs (AMD EPYC).", "Together these used 28 vCPU-hours."]}}